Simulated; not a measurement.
{"formula": "Na2Pb3Te4", "space_group": "C2/m", "property": "spin–orbit splittings at the band edges", "method": {"name": "r²SCAN with spin–orbit coupling", "program": "dft", "known_error": "In our tests on 11 semiconductors with no atom heavier than tellurium, r²SCAN's split-off energies were typically 5% under the measured ones (in Carrier and Wei, arXiv:cond-mat/0403409), while its gaps are usually too narrow, and its spin splittings have had only one test against measurement (Sakano et al., arXiv:1205.3005)."}, "notes": ["The bands, and so the gap, were made self-consistent with spin–orbit coupling, with no atom moved.", "The crystal has an inversion, which with time reversal keeps every level twofold, so no band's spins are split.", "The ground state's gap with the coupling is from another run, whose band edges were sought in another way.", "Coordinates of k are in the reciprocal axes of the conventional cell.", "The remaining notes are on the crystal's structure and ground state.", "Without spin–orbit coupling, the gap in r²SCAN+rVV10 of a compound of Pb, Bi or Po can be far wider than the real one, as it is in PbTe and Bi₂Te₃.", "With spin–orbit coupling a gap in r²SCAN+rVV10 is usually too narrow, so it needn't be nearer the real one than the gap without."], "values": {"r²SCAN_gap_without_the_coupling_eV": 1.45, "r²SCAN_gap_with_the_coupling_eV": 0.95, "valence_top_at": "zone-boundary point k = (1, 0, 0)", "conduction_bottom_at": "zone-boundary point k = (1, 0, −0.5)", "valence_spin_splitting_meV": 0, "valence_spin_splitting_coefficient_α_eV_Å": 0, "conduction_spin_splitting_meV": 0, "conduction_spin_splitting_coefficient_α_eV_Å": 0}, "structure": {"cell": {"a": 15.314, "b": 4.662, "c": 11.935, "beta": 127.78}, "sites": [["Na", "4i", 0.361, 0, 0.6325], ["Pb", "2a", 0, 0, 0], ["Pb", "4i", 0.1881, 0, 0.7998], ["Te", "4i", 0.2418, 0, 0.3123], ["Te", "4i", 0.4048, 0, 0.0924]], "relaxed_in": "r²SCAN+rVV10", "starting_structure": "a calculated one from the Alexandria database"}, "ground_state": {"method": "r²SCAN+rVV10", "program": "dft", "energy_above_hull_meV_per_atom": 81, "magnetic_order": "none"}, "notes_on_the_results": {"notes": ["Without the coupling, neither edge is a threefold level that lies clear of the other bands, so no split-off energy is given."]}, "run_times": {"this_property": ["r²SCAN single point, 2 runs (9 atoms): 10 s (30 k-points) and 22 s (120 k-points) on 4 vCPUs (Intel Xeon).", "r²SCAN single point with band energies (9 atoms, 30 k-points, bands at 82 k-points): 5 s on 16 vCPUs (AMD EPYC).", "r²SCAN single point with band energies, 2 runs (9 atoms, 30 k-points): 18 s (bands at 22 k-points) and 18 s (bands at 17 k-points) on 4 vCPUs (Intel Xeon).", "r²SCAN+SOC single point with band energies (9 atoms, 30 k-points, with a search for the band edges over many further k-points): 20 s on 16 vCPUs (Intel Xeon).", "Together these used 11 vCPU-minutes."]}}